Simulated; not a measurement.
{"film": "amorphous SiOₓ with x = 1.5", "gas": "HF", "bond": "Si–Si", "reaction": "Si–Si + HF → Si–F + H–Si", "method": "Plane-wave PAW DFT in VASP 6.6.1, at Γ, in fixed periodic cells with one molecule and no spin. The learned potential PET-MAD, with D3(BJ), proposed paths from each bond's roomiest sides, chose the bonds that DFT repeats, and chose the optimiser's steps. r²SCAN+rVV10 converged every minimum and saddle on its own forces at 400 eV, and relaxed down both sides of each saddle. Vibrations, and the energies that an outcome or a doubt quotes, are also at those settings. The other energies are single points at those structures, at 600 eV and with harder PAW datasets for most non-metals, in r²SCAN+rVV10, r²SCAN, rev-vdW-DF2 and PBE0-D3(BJ), of which the last three may prefer other structures. The top and the products were also tried as a triplet and with opposed spins, in r²SCAN+rVV10.", "cells": "The film is modelled by 5 periodic cells, with no surface, which were chosen from 12 for a low energy and a wide gap. Each was built from chosen groups, with no dangling bond, by Wooten, Winer and Weaire's bond switching on our own rough springs, at a chosen 2.2 g/cm³, so its chemistry is assumed, and a deposited film has more defects. The learned potential PET-MAD-S 1.6 then relaxed each, with or without a brief anneal, and kept whichever of 60 or more local disturbances lowered it, and r²SCAN+rVV10 relaxed it to zero stress. This record uses 3 of them, with their atoms relaxed again in VASP.", "atoms_in_a_cell": {"Si": 44, "O": 66}, "check_against_measurements": "These reactions missed our check against the literature, which is thin, and covers only H₂O and H₂ at Si–O, Ge–O, Si–Si and Si–N. With zero-point energies, r²SCAN+rVV10's lowest energies of reaction were 0.5 to 1.6 eV under four measured enthalpies, in silica, a sodium silicate and amorphous silicon, with one sign right. That mean error of 1.1 eV, or 530% of their size, misses both our first mark of 35% and the looser 0.3 eV that replaced it. Looking afterwards, we found each measured value between our lowest and typical ones, so these quickly made cells' most strained bonds are probably weaker than those that such measurements see. Only two of three measured orders were right, as H₂ came out harder to free from silicon than from its nitride. Two barriers met their mark of 25% on average, which says little: H₂'s release from silicon was 36% too high, and SiO₂'s typical barrier for H₂O matched a value that a model only extrapolates from the growth of cracks.", "known_errors": "In 14 such reactions of small molecules, all four functionals put the top too low against CCSD(T), by 0.16 to 0.23 eV on average (12 to 18%). So their agreement doesn't bound the error, and a rate may be 10³ to 10⁴ times too high at 25 °C, though tunnelling would raise the true one. Their energies of reaction were 0.03 to 0.05 eV off (4 to 8%). At 26 bonds in films, none of them a sulphide or selenide, our second DFT code agreed in r²SCAN+rVV10 to about 0.01 eV (1 to 2%). So did a 2×2×2 mesh, but for In₂O₃ and silicon's Si–Si, where it was 0.05 to 0.08 eV higher (3 to 13%). The search can miss the molecule's lowest pose near a bond, which leaves a barrier too low. The rest is by the learned potential. In a cell twice as wide, tops moved by 0.05 eV on average (3%) and products by 0.08 eV (13%), mostly down. The choice of random bonds leaves a typical value unsure by about 0.2 eV (11% of a top, and 27% of an energy of reaction), and a lowest value depends on these cells' few most strained bonds. In eight cases of silicon's compounds with no metal, a search with twice the effort moved no lowest or median top or energy of reaction by over 0.07 eV (7% of their mean size).", "definitions": "The molecule H–Y splits across one of the film's bonds M–X, to give M–Y and X–H. Here M is Si, X is Si, and Y is the molecule's F. Energies over the free gas include the strain of making room in a cell of fixed volume, which a surface would spare, and which can outweigh the bonds' own energies in a dense film or for a large molecule. The molecule reacts alone, inside the film. A second molecule, a surface, a charge or a radical can lower the barrier greatly. Other reactions, as where H goes to an atom that isn't bonded to M, weren't searched, and may be easier or end lower. These products too may lie lower once they have moved further apart. The top is the path's highest saddle, and the barrier counts from the lowest minimum found before it, which is usually the intact molecule near the bond or bound to M. Its way through the film to that minimum isn't included, and may be the slower step. The potential also proposed other forms of the molecule and of the products near the path's two ends, and the ways between those and the path weren't followed. The energy of reaction is that of the products' lowest form found. Where the film relaxed lower once the gas was taken away, energies count from that. Rates are for one bond, by harmonic transition-state theory, with no tunnelling or back reaction. Only the molecule, M, X and X's own H vibrate, none more softly than 60 cm⁻¹. A prefactor goes with the barrier as given, and so holds the zero-point term. The rate at 1 bar is the rate once there times the chance that a molecule is there, in equilibrium with an ideal gas, and free energies have each gas at 1 bar. The film needn't last at these temperatures.", "search": "The cells have 132 such bonds, counting each from both ends. The potential searched 24 at random, and 24 more whose tops or products were their cell's lowest in a quicker look at the rest. At the random ones it found a saddle at 22 and products that didn't last at 2. Those counts aren't DFT's. At each bond with a barrier the potential then tried eight more poses of the intact molecule, and any in which the film had moved far or settled was passed over. DFT relaxed the lowest if it looked likely to add at least 0.08 eV and a tenth to the barrier, beyond any lasting change of the film at the path's start. ", "summary_eV": {"the lowest top over the free gas": {"r²SCAN+rVV10": 0.54, "r²SCAN": 0.68, "rev-vdW-DF2": 0.55, "PBE0-D3(BJ)": 0.84}, "the barrier at the bond with the lowest top": {"r²SCAN+rVV10": 1.11, "r²SCAN": 1.11, "rev-vdW-DF2": 1.03, "PBE0-D3(BJ)": 1.3}, "the lowest energy of reaction": {"r²SCAN+rVV10": -1.96, "r²SCAN": -1.81, "rev-vdW-DF2": -1.65, "PBE0-D3(BJ)": -1.7}, "a typical top over the free gas": {"r²SCAN+rVV10": 1.18, "r²SCAN": 1.35, "rev-vdW-DF2": 1.21, "PBE0-D3(BJ)": 1.47, "note": "It's over 3 bonds. A doubt at one of them: The path's own end is only 0.17 eV under its top, so the way on to the products' lowest form may pass higher."}, "a typical barrier": {"r²SCAN+rVV10": 1.4, "r²SCAN": 1.41, "rev-vdW-DF2": 1.31, "PBE0-D3(BJ)": 1.55, "note": "It's over 3 bonds. A doubt at one of them: The path's own end is only 0.17 eV under its top, so the way on to the products' lowest form may pass higher."}, "a typical energy of reaction": {"r²SCAN+rVV10": -0.77, "r²SCAN": -0.62, "rev-vdW-DF2": -0.56, "PBE0-D3(BJ)": -0.5, "note": "It's over 3 bonds."}}, "methods_agree_on": {"the sign of the lowest energy of reaction": true, "the sign of a typical energy of reaction": true, "the order of the bonds' tops": true, "the order of their energies of reaction": false}, "bonds": [{"cell": 1, "atoms_M_and_X": [9, 32], "chosen_for": "being typical", "outcome": "The path has one saddle. The barrier counts from another minimum of the molecule's, which lies 0.45 eV under the path's start. The products' lowest form is 0.61 eV under the path's own end.", "over_the_free_gas_and_the_bare_film_eV": {"top": {"r²SCAN+rVV10": 1.22, "r²SCAN": 1.39, "rev-vdW-DF2": 1.22, "PBE0-D3(BJ)": 1.53}, "products": {"r²SCAN+rVV10": -0.85, "r²SCAN": -0.71, "rev-vdW-DF2": -0.6, "PBE0-D3(BJ)": -0.62}}, "barrier_eV": {"r²SCAN+rVV10": 1.59, "r²SCAN": 1.61, "rev-vdW-DF2": 1.48, "PBE0-D3(BJ)": 1.77}, "r²SCAN+rVV10": {"zero-point_energies_to_add_eV": {"before the top": 0.07, "top": -0.06, "products": 0.03}, "top's_imaginary_wavenumber_with_the_rest_of_the_film_held_per_cm": 577, "bare_film": {"M's_neighbours_Å": "O 1.65, O 1.66, Si 2.32, Si 2.34", "X's_neighbours_Å": "Si 2.29, Si 2.34, Si 2.35, Si 2.41", "angles_at_X_from_M_degrees": [96, 97, 104], "distances_Å": {"M–X": 2.34}, "Bader_charges": {"M": 1.58, "X": 0.24}, "gap_at_Γ_eV": {"r²SCAN+rVV10": 3.39, "PBE0-D3(BJ)": 5.01}}, "before the top": {"distances_Å": {"M–X": 2.34, "M–Y": 5.37, "Y–H": 0.94, "X–H": 4.62}, "Bader_charges": {"M": 1.58, "X": 0.28, "Y": -0.79, "H": 0.76}, "Y's_neighbours_Å": "H 0.94", "gap_at_Γ_eV": {"r²SCAN+rVV10": 3.4, "PBE0-D3(BJ)": 5.01}}, "top": {"distances_Å": {"M–X": 2.65, "M–Y": 2.61, "Y–H": 1.43, "X–H": 1.65}, "Bader_charges": {"M": 1.88, "X": 0.22, "Y": -0.76, "H": -0.57}, "other_bonds_changed": {"made": {"Si(M)–H(H)": 1}}, "gap_at_Γ_eV": {"r²SCAN+rVV10": 2.6, "PBE0-D3(BJ)": 4.15}}, "products": {"distances_Å": {"M–X": 3.55, "M–Y": 1.62, "Y–H": 4.06, "X–H": 1.5}, "Bader_charges": {"M": 2.02, "X": 0.97, "Y": -0.88, "H": -0.6}, "Y's_neighbours_Å": "Si 1.62", "gap_at_Γ_eV": {"r²SCAN+rVV10": 3.4, "PBE0-D3(BJ)": 5.02}}, "atoms_about_M_at_the_top_Å": "Si(M) 0.00 0.00 0.00; O 1.59 -0.16 -0.29; O -0.81 -1.11 -0.88; H(H) -0.75 -0.16 1.48; Si -0.53 2.18 -0.45; F(Y) -1.82 0.76 1.71; Si(X) 0.13 -1.28 2.31; Si 2.30 -1.45 -1.00; Si -0.36 -2.00 -2.19; O -1.25 3.15 0.65; O -3.37 0.26 -0.70; Si 0.87 0.62 3.40; O -3.11 -1.48 1.43; Si 1.65 -3.01 1.48; Si -2.17 -1.86 2.72; Si -3.92 -0.18 0.80; O -0.32 1.46 4.10; Si -2.86 3.30 0.97; Si -4.04 1.70 2.18; O -3.70 1.34 3.74", "rates": {"25 °C": {"log10_prefactor_per_s": 14.2, "its_range_over_the_methods": [-18.9, -13.7], "free_energy_of_reaction_eV": -0.4}, "400 °C": {"log10_prefactor_per_s": 13.0, "log10_rate_at_1_bar_per_s": -2.9, "its_range_over_the_methods": [-5.2, -2.9], "free_energy_of_reaction_eV": 0.18}, "900 °C": {"log10_prefactor_per_s": 12.7, "log10_rate_at_1_bar_per_s": 1.0, "its_range_over_the_methods": [-0.4, 1.0], "free_energy_of_reaction_eV": 0.92}}}}, {"cell": 1, "atoms_M_and_X": [23, 27], "chosen_for": "low products", "outcome": "The path has one saddle. The barrier counts from another minimum of the molecule's, which lies 0.21 eV under the path's start. The products' lowest form is 1.03 eV under the path's own end.", "over_the_free_gas_and_the_bare_film_eV": {"before the top": {"r²SCAN+rVV10": -0.34, "r²SCAN": -0.18, "rev-vdW-DF2": -0.19, "PBE0-D3(BJ)": -0.2}, "top": {"r²SCAN+rVV10": 1.38, "r²SCAN": 1.54, "rev-vdW-DF2": 1.5, "PBE0-D3(BJ)": 1.67}, "products": {"r²SCAN+rVV10": -1.96, "r²SCAN": -1.81, "rev-vdW-DF2": -1.65, "PBE0-D3(BJ)": -1.7}}, "barrier_eV": {"r²SCAN+rVV10": 1.72, "r²SCAN": 1.72, "rev-vdW-DF2": 1.69, "PBE0-D3(BJ)": 1.86}, "r²SCAN+rVV10": {"zero-point_energies_to_add_eV": {"before the top": 0.08, "top": -0.04, "products": 0.06}, "top's_imaginary_wavenumber_with_the_rest_of_the_film_held_per_cm": 888, "bare_film": {"M's_neighbours_Å": "O 1.64, O 1.64, O 1.65, Si 2.37", "X's_neighbours_Å": "O 1.62, O 1.64, Si 2.37, Si 2.37", "angles_at_X_from_M_degrees": [99, 109, 117], "distances_Å": {"M–X": 2.37}, "Bader_charges": {"M": 2.3, "X": 1.96}, "gap_at_Γ_eV": {"r²SCAN+rVV10": 3.39, "PBE0-D3(BJ)": 5.01}}, "before the top": {"distances_Å": {"M–X": 2.37, "M–Y": 3.36, "Y–H": 0.97, "X–H": 4.14}, "Bader_charges": {"M": 2.21, "X": 1.97, "Y": -0.81, "H": 0.76}, "Y's_neighbours_Å": "H 0.97", "gap_at_Γ_eV": {"r²SCAN+rVV10": 3.34, "PBE0-D3(BJ)": 4.96}}, "top": {"distances_Å": {"M–X": 2.67, "M–Y": 2.01, "Y–H": 1.2, "X–H": 1.77}, "Bader_charges": {"M": 2.99, "X": 2.02, "Y": -0.74, "H": -0.24}, "other_bonds_changed": {"made": {"Si(M)–H(H)": 1}}, "gap_at_Γ_eV": {"r²SCAN+rVV10": 3.36, "PBE0-D3(BJ)": 4.98}}, "products": {"distances_Å": {"M–X": 3.83, "M–Y": 1.58, "Y–H": 4.07, "X–H": 1.49}, "Bader_charges": {"M": 3.26, "X": 2.48, "Y": -0.85, "H": -0.67}, "Y's_neighbours_Å": "Si 1.58", "gap_at_Γ_eV": {"r²SCAN+rVV10": 3.38, "PBE0-D3(BJ)": 5.0}}, "atoms_about_M_at_the_top_Å": "Si(M) 0.00 0.00 0.00; O -0.31 0.78 1.38; O 0.06 0.82 -1.39; O 1.60 -0.45 0.20; H(H) -1.38 -0.95 -0.20; F(Y) -1.99 0.08 -0.25; Si(X) -0.76 -2.55 0.21; Si 2.74 0.31 1.11; Si 0.60 1.73 2.37; O -0.17 -2.75 1.71; O 0.10 -3.37 -0.88; O -2.83 2.15 1.45; O -3.35 -1.88 -1.55; Si -3.11 -2.81 -0.20; O -4.09 0.79 -1.80", "rates": {"25 °C": {"log10_prefactor_per_s": 14.4, "log10_rate_once_there_per_s": -14.7, "log10_rate_at_1_bar_per_s": -17.0, "its_range_over_the_methods": [-21.9, -17.0], "free_energy_of_reaction_eV": -1.48}, "400 °C": {"log10_prefactor_per_s": 13.6, "log10_rate_once_there_per_s": 0.7, "log10_rate_at_1_bar_per_s": -4.5, "its_range_over_the_methods": [-6.7, -4.5], "free_energy_of_reaction_eV": -0.88}, "900 °C": {"log10_prefactor_per_s": 13.3, "log10_rate_once_there_per_s": 5.9, "log10_rate_at_1_bar_per_s": -0.1, "its_range_over_the_methods": [-1.4, -0.1], "free_energy_of_reaction_eV": -0.11}}}}, {"cell": 1, "atoms_M_and_X": [26, 9], "chosen_for": "being typical", "outcome": "The path has 2 saddles. The barrier counts from another minimum of the molecule's, which lies 0.26 eV under the path's start. The products' lowest form is 1.65 eV under the path's own end. M and X are still bonded at the path's end, so any barrier to their parting isn't included.", "over_the_free_gas_and_the_bare_film_eV": {"before the top": {"r²SCAN+rVV10": -0.13, "r²SCAN": 0.04, "rev-vdW-DF2": 0.0, "PBE0-D3(BJ)": 0.01}, "top": {"r²SCAN+rVV10": 1.22, "r²SCAN": 1.39, "rev-vdW-DF2": 1.22, "PBE0-D3(BJ)": 1.53}, "products": {"r²SCAN+rVV10": -0.64, "r²SCAN": -0.48, "rev-vdW-DF2": -0.42, "PBE0-D3(BJ)": -0.32}}, "barrier_eV": {"r²SCAN+rVV10": 1.35, "r²SCAN": 1.35, "rev-vdW-DF2": 1.22, "PBE0-D3(BJ)": 1.52}, "r²SCAN+rVV10": {"zero-point_energies_to_add_eV": {"before the top": 0.08, "top": -0.06, "products": 0.09}, "top's_imaginary_wavenumber_with_the_rest_of_the_film_held_per_cm": 534, "each_step's_start,_saddle_and_end_over_the_path's_start,_at_the_search's_settings,_eV": [[0.0, 1.07, -0.37], [-0.37, 0.97, 0.9]], "bare_film": {"M's_neighbours_Å": "O 1.61, O 1.64, O 1.64, Si 2.32", "X's_neighbours_Å": "O 1.65, O 1.66, Si 2.32, Si 2.34", "angles_at_X_from_M_degrees": [97, 109, 130], "distances_Å": {"M–X": 2.32}, "Bader_charges": {"M": 2.4, "X": 1.58}, "gap_at_Γ_eV": {"r²SCAN+rVV10": 3.39, "PBE0-D3(BJ)": 5.01}}, "before the top": {"distances_Å": {"M–X": 2.33, "M–Y": 3.08, "Y–H": 1.0, "X–H": 3.51}, "Bader_charges": {"M": 2.48, "X": 1.55, "Y": -0.82, "H": 0.74}, "Y's_neighbours_Å": "H 1.00", "gap_at_Γ_eV": {"r²SCAN+rVV10": 3.34, "PBE0-D3(BJ)": 4.95}}, "top": {"distances_Å": {"M–X": 2.29, "M–Y": 2.88, "Y–H": 1.43, "X–H": 1.67}, "Bader_charges": {"M": 2.86, "X": 1.87, "Y": -0.76, "H": -0.58}, "other_bonds_changed": {"made": {"Si–H(H)": 1}}, "gap_at_Γ_eV": {"r²SCAN+rVV10": 2.61, "PBE0-D3(BJ)": 4.16}}, "products": {"distances_Å": {"M–X": 3.33, "M–Y": 1.59, "Y–H": 2.15, "X–H": 1.46}, "Bader_charges": {"M": 3.26, "X": 2.12, "Y": -0.86, "H": -0.65}, "Y's_neighbours_Å": "Si 1.59", "gap_at_Γ_eV": {"r²SCAN+rVV10": 3.48, "PBE0-D3(BJ)": 5.1}}, "atoms_about_M_at_the_top_Å": "Si(M) 0.00 0.00 0.00; O 1.37 0.64 -0.52; O -0.72 0.97 1.09; O -1.03 -0.25 -1.25; Si(X) 0.53 -2.18 0.45; Si -2.64 -0.48 -0.99; F(Y) -1.29 -1.42 2.16; Si -2.33 1.12 1.41; H(H) -0.22 -2.34 1.93; O 2.12 -2.34 0.16; O -0.28 -3.30 -0.43; O -2.84 -1.92 -0.25; Si -3.39 -2.35 1.25; Si 1.40 -1.56 3.85; Si -3.52 -0.47 2.63; Si 0.66 -3.46 2.76; Si 0.18 -4.19 -1.74; O 0.21 -0.72 4.55; Si 2.84 -3.63 -0.54; O -2.58 -3.65 1.89; O -3.17 -0.83 4.19; Si -1.64 -4.03 3.17", "rates": {"25 °C": {"log10_prefactor_per_s": 15.1, "log10_rate_once_there_per_s": -7.7, "log10_rate_at_1_bar_per_s": -13.9, "its_range_over_the_methods": [-19.1, -13.9], "free_energy_of_reaction_eV": -0.13}, "400 °C": {"log10_prefactor_per_s": 14.2, "log10_rate_once_there_per_s": 4.1, "log10_rate_at_1_bar_per_s": -3.0, "its_range_over_the_methods": [-5.3, -3.0], "free_energy_of_reaction_eV": 0.47}, "900 °C": {"log10_prefactor_per_s": 14.0, "log10_rate_once_there_per_s": 8.2, "log10_rate_at_1_bar_per_s": 0.9, "its_range_over_the_methods": [-0.5, 0.9], "free_energy_of_reaction_eV": 1.26}}}, "doubts": ["Some of these results are doubtful; see the notes after them."], "notes_on_the_results": {"doubts": ["The path's own end is only 0.17 eV under its top, so the way on to the products' lowest form may pass higher."]}}, {"cell": 2, "atoms_M_and_X": [3, 43], "chosen_for": "being typical", "outcome": "The path has one saddle. The barrier counts from another minimum of the molecule's, which lies 0.09 eV under the path's start. The products' lowest form is 0.88 eV under the path's own end.", "over_the_free_gas_and_the_bare_film_eV": {"before the top": {"r²SCAN+rVV10": -0.15, "r²SCAN": 0.0, "rev-vdW-DF2": -0.03, "PBE0-D3(BJ)": 0.0}, "top": {"r²SCAN+rVV10": 1.11, "r²SCAN": 1.27, "rev-vdW-DF2": 1.19, "PBE0-D3(BJ)": 1.37}, "products": {"r²SCAN+rVV10": -0.82, "r²SCAN": -0.67, "rev-vdW-DF2": -0.65, "PBE0-D3(BJ)": -0.55}}, "barrier_eV": {"r²SCAN+rVV10": 1.26, "r²SCAN": 1.26, "rev-vdW-DF2": 1.22, "PBE0-D3(BJ)": 1.37}, "r²SCAN+rVV10": {"zero-point_energies_to_add_eV": {"before the top": 0.08, "top": -0.04, "products": 0.06}, "top's_imaginary_wavenumber_with_the_rest_of_the_film_held_per_cm": 927, "bare_film": {"M's_neighbours_Å": "O 1.66, Si 2.33, Si 2.38, Si 2.42", "X's_neighbours_Å": "O 1.63, O 1.64, O 1.64, Si 2.33", "angles_at_X_from_M_degrees": [105, 110, 115], "distances_Å": {"M–X": 2.33}, "Bader_charges": {"M": 1.0, "X": 2.25}, "gap_at_Γ_eV": {"r²SCAN+rVV10": 3.02, "PBE0-D3(BJ)": 4.58}}, "before the top": {"distances_Å": {"M–X": 2.33, "M–Y": 4.97, "Y–H": 0.97, "X–H": 2.75}, "Bader_charges": {"M": 1.04, "X": 2.18, "Y": -0.82, "H": 0.76}, "Y's_neighbours_Å": "H 0.97", "gap_at_Γ_eV": {"r²SCAN+rVV10": 2.94, "PBE0-D3(BJ)": 4.5}}, "top": {"distances_Å": {"M–X": 2.62, "M–Y": 2.32, "Y–H": 1.29, "X–H": 1.74}, "Bader_charges": {"M": 1.05, "X": 2.9, "Y": -0.73, "H": -0.43}, "other_bonds_changed": {"made": {"Si(M)–H(H)": 1}}, "gap_at_Γ_eV": {"r²SCAN+rVV10": 3.07, "PBE0-D3(BJ)": 4.6}}, "products": {"distances_Å": {"M–X": 3.85, "M–Y": 1.63, "Y–H": 4.21, "X–H": 1.48}, "Bader_charges": {"M": 1.52, "X": 3.12, "Y": -0.86, "H": -0.68}, "Y's_neighbours_Å": "Si 1.63", "gap_at_Γ_eV": {"r²SCAN+rVV10": 3.01, "PBE0-D3(BJ)": 4.52}}, "atoms_about_M_at_the_top_Å": "Si(M) 0.00 0.00 0.00; O 0.92 -1.05 0.90; H(H) 0.41 1.63 -0.23; F(Y) -0.66 2.07 -0.82; Si 0.11 -0.36 -2.34; Si -1.94 0.74 1.15; Si(X) 2.12 1.54 0.01; Si 0.31 -2.52 1.16; O -1.21 -2.49 0.60; O -3.06 0.94 -0.02; O 3.30 0.43 -0.05; O 2.16 2.44 -1.34; O 2.27 2.34 1.41; Si -1.37 1.26 -3.10; Si -3.21 0.99 -1.65; O -0.62 3.79 1.23; O -1.18 2.91 -3.20; O -1.09 4.76 -1.17", "rates": {"25 °C": {"log10_prefactor_per_s": 14.4, "log10_rate_once_there_per_s": -6.9, "log10_rate_at_1_bar_per_s": -12.5, "its_range_over_the_methods": [-16.9, -12.5], "free_energy_of_reaction_eV": -0.34}, "400 °C": {"log10_prefactor_per_s": 13.5, "log10_rate_once_there_per_s": 4.0, "log10_rate_at_1_bar_per_s": -2.5, "its_range_over_the_methods": [-4.5, -2.5], "free_energy_of_reaction_eV": 0.24}, "900 °C": {"log10_prefactor_per_s": 13.2, "log10_rate_once_there_per_s": 7.8, "log10_rate_at_1_bar_per_s": 1.0, "its_range_over_the_methods": [-0.1, 1.0], "free_energy_of_reaction_eV": 1.01}}}}, {"cell": 2, "atoms_M_and_X": [28, 15], "chosen_for": "a low top", "outcome": "The path has 2 saddles. The barrier counts from another minimum of the molecule's, which lies 0.37 eV under the path's start. The products' lowest form is 0.28 eV under the path's own end.", "over_the_free_gas_and_the_bare_film_eV": {"before the top": {"r²SCAN+rVV10": -0.57, "r²SCAN": -0.43, "rev-vdW-DF2": -0.49, "PBE0-D3(BJ)": -0.46}, "top": {"r²SCAN+rVV10": 0.54, "r²SCAN": 0.68, "rev-vdW-DF2": 0.55, "PBE0-D3(BJ)": 0.84}, "products": {"r²SCAN+rVV10": -0.97, "r²SCAN": -0.82, "rev-vdW-DF2": -0.68, "PBE0-D3(BJ)": -0.75}}, "barrier_eV": {"r²SCAN+rVV10": 1.11, "r²SCAN": 1.11, "rev-vdW-DF2": 1.03, "PBE0-D3(BJ)": 1.3}, "r²SCAN+rVV10": {"zero-point_energies_to_add_eV": {"before the top": 0.07, "top": -0.07, "products": 0.06}, "top's_imaginary_wavenumber_with_the_rest_of_the_film_held_per_cm": 693, "each_step's_start,_saddle_and_end_over_the_path's_start,_at_the_search's_settings,_eV": [[0.0, 0.69, 0.24], [0.24, 0.64, -0.45]], "bare_film": {"M's_neighbours_Å": "O 1.62, O 1.64, Si 2.33, Si 2.38", "X's_neighbours_Å": "O 1.65, O 1.66, Si 2.33, Si 2.36", "angles_at_X_from_M_degrees": [101, 111, 122], "distances_Å": {"M–X": 2.33}, "Bader_charges": {"M": 1.68, "X": 1.66}, "gap_at_Γ_eV": {"r²SCAN+rVV10": 3.02, "PBE0-D3(BJ)": 4.58}}, "before the top": {"distances_Å": {"M–X": 2.33, "M–Y": 3.79, "Y–H": 0.96, "X–H": 2.56}, "Bader_charges": {"M": 1.69, "X": 1.52, "Y": -0.79, "H": 0.75}, "Y's_neighbours_Å": "H 0.96", "gap_at_Γ_eV": {"r²SCAN+rVV10": 3.07, "PBE0-D3(BJ)": 4.64}}, "top": {"distances_Å": {"M–X": 2.58, "M–Y": 2.93, "Y–H": 1.43, "X–H": 1.76}, "Bader_charges": {"M": 1.91, "X": 1.99, "Y": -0.76, "H": -0.48}, "gap_at_Γ_eV": {"r²SCAN+rVV10": 2.84, "PBE0-D3(BJ)": 4.41}}, "products": {"distances_Å": {"M–X": 3.38, "M–Y": 1.62, "Y–H": 2.25, "X–H": 1.48}, "Bader_charges": {"M": 2.21, "X": 2.36, "Y": -0.88, "H": -0.66}, "Y's_neighbours_Å": "Si 1.62", "gap_at_Γ_eV": {"r²SCAN+rVV10": 3.29, "PBE0-D3(BJ)": 4.89}}, "atoms_about_M_at_the_top_Å": "Si(M) 0.00 0.00 0.00; O 1.49 -0.47 -0.37; O -1.02 -1.15 -0.52; H(H) 0.14 1.35 -1.16; Si 0.02 0.63 2.30; Si(X) -1.56 1.79 -1.02; F(Y) 1.27 1.85 -1.89; Si 2.82 -0.47 -1.33; O -2.07 1.31 -2.49; Si -3.36 1.45 0.48; O -1.31 3.40 -0.86; Si 3.47 1.71 -1.85; Si 3.04 3.31 -0.19; O 3.38 2.30 -3.40", "rates": {"25 °C": {"log10_prefactor_per_s": 14.6, "log10_rate_once_there_per_s": -4.1, "log10_rate_at_1_bar_per_s": -4.1, "its_range_over_the_methods": [-7.5, -2.9], "free_energy_of_reaction_eV": -0.5}, "400 °C": {"log10_prefactor_per_s": 13.5, "log10_rate_once_there_per_s": 5.2, "log10_rate_at_1_bar_per_s": 2.3, "its_range_over_the_methods": [0.1, 2.3], "free_energy_of_reaction_eV": 0.08}, "900 °C": {"log10_prefactor_per_s": 13.2, "log10_rate_once_there_per_s": 8.4, "log10_rate_at_1_bar_per_s": 4.0, "its_range_over_the_methods": [2.7, 4.0], "free_energy_of_reaction_eV": 0.84}}}}, {"cell": 3, "atoms_M_and_X": [18, 1], "chosen_for": "a low top", "outcome": "The path has one saddle. The barrier counts from another minimum of the molecule's, which lies 0.16 eV under the path's start.", "over_the_free_gas_and_the_bare_film_eV": {"before the top": {"r²SCAN+rVV10": -0.43, "r²SCAN": -0.29, "rev-vdW-DF2": -0.34, "PBE0-D3(BJ)": -0.34}, "top": {"r²SCAN+rVV10": 0.57, "r²SCAN": 0.73, "rev-vdW-DF2": 0.67, "PBE0-D3(BJ)": 0.89}, "products": {"r²SCAN+rVV10": -1.87, "r²SCAN": -1.72, "rev-vdW-DF2": -1.59, "PBE0-D3(BJ)": -1.6}}, "barrier_eV": {"r²SCAN+rVV10": 0.99, "r²SCAN": 1.02, "rev-vdW-DF2": 1.01, "PBE0-D3(BJ)": 1.23}, "r²SCAN+rVV10": {"zero-point_energies_to_add_eV": {"before the top": 0.07, "top": -0.06, "products": 0.06}, "top's_imaginary_wavenumber_with_the_rest_of_the_film_held_per_cm": 849, "bare_film": {"M's_neighbours_Å": "O 1.64, O 1.64, Si 2.35, Si 2.42", "X's_neighbours_Å": "O 1.64, O 1.65, Si 2.36, Si 2.42", "angles_at_X_from_M_degrees": [101, 105, 125], "distances_Å": {"M–X": 2.42}, "Bader_charges": {"M": 1.68, "X": 1.64}, "gap_at_Γ_eV": {"r²SCAN+rVV10": 3.04, "PBE0-D3(BJ)": 4.65}}, "before the top": {"distances_Å": {"M–X": 2.42, "M–Y": 5.1, "Y–H": 0.95, "X–H": 4.43}, "Bader_charges": {"M": 1.68, "X": 1.65, "Y": -0.8, "H": 0.76}, "Y's_neighbours_Å": "H 0.95", "gap_at_Γ_eV": {"r²SCAN+rVV10": 3.03, "PBE0-D3(BJ)": 4.64}}, "top": {"distances_Å": {"M–X": 2.78, "M–Y": 2.45, "Y–H": 1.32, "X–H": 1.76}, "Bader_charges": {"M": 1.9, "X": 1.86, "Y": -0.73, "H": -0.38}, "other_bonds_changed": {"made": {"Si(M)–H(H)": 1}}, "gap_at_Γ_eV": {"r²SCAN+rVV10": 3.25, "PBE0-D3(BJ)": 4.89}}, "products": {"distances_Å": {"M–X": 3.7, "M–Y": 1.63, "Y–H": 2.4, "X–H": 1.48}, "Bader_charges": {"M": 2.23, "X": 2.36, "Y": -0.88, "H": -0.65}, "Y's_neighbours_Å": "Si 1.63", "gap_at_Γ_eV": {"r²SCAN+rVV10": 3.23, "PBE0-D3(BJ)": 4.87}}, "atoms_about_M_at_the_top_Å": "Si(M) 0.00 0.00 0.00; O 1.00 0.06 -1.27; O -1.02 1.24 -0.25; H(H) -0.36 -1.71 0.05; Si 0.88 -0.13 2.16; F(Y) 0.81 -2.31 0.16; Si(X) -2.07 -1.81 -0.38; O 0.39 -1.55 2.80; O -1.75 -2.51 -1.80; O 2.92 -1.84 -1.71; Si -3.78 -0.27 -0.91; O -2.56 -2.94 0.69; Si 3.67 -2.12 -0.30; O 2.28 -3.43 2.26; Si 2.76 -3.93 0.79; O 1.64 -4.97 0.18", "rates": {"25 °C": {"log10_prefactor_per_s": 14.2, "log10_rate_once_there_per_s": -2.6, "log10_rate_at_1_bar_per_s": -3.0, "its_range_over_the_methods": [-8.2, -3.0], "free_energy_of_reaction_eV": -1.39}, "400 °C": {"log10_prefactor_per_s": 13.0, "log10_rate_once_there_per_s": 5.6, "log10_rate_at_1_bar_per_s": 2.0, "its_range_over_the_methods": [-0.4, 2.0], "free_energy_of_reaction_eV": -0.81}, "900 °C": {"log10_prefactor_per_s": 12.6, "log10_rate_once_there_per_s": 8.4, "log10_rate_at_1_bar_per_s": 3.8, "its_range_over_the_methods": [2.4, 3.8], "free_energy_of_reaction_eV": -0.05}}}}], "run_times": ["r²SCAN+rVV10 relaxation of the film alone, in VASP, 3 runs (110 atoms): 192 to 316 s each on 16 vCPUs (AMD EPYC, Intel Xeon).", "a search for the reaction's paths with the learned potential PET-MAD and D3(BJ), 3 runs (112 atoms): 6,217 to 7,065 s each on 8 vCPUs (AMD EPYC).", "r²SCAN+rVV10 search for the saddle and its two sides, in VASP, with the learned potential PET-MAD choosing the steps, 6 runs (112 atoms): 1,636 to 3,799 s each on 16 vCPUs (AMD EPYC, Intel Xeon).", "r²SCAN+rVV10 relaxation of the products, in VASP, with the learned potential PET-MAD choosing the steps, 6 runs (112 atoms): 164 to 623 s each on 16 vCPUs (AMD EPYC, Intel Xeon).", "r²SCAN+rVV10 relaxation of the film once the gas is taken out, in VASP, with the learned potential PET-MAD choosing the steps, 6 runs (110 atoms): 240 to 456 s each on 16 vCPUs (AMD EPYC).", "a search for the molecule's other poses with the learned potential PET-MAD and D3(BJ), 6 runs (112 atoms): 64 to 107 s each on 4 vCPUs (AMD EPYC).", "r²SCAN+rVV10 relaxation of the intact molecule, in VASP, with the learned potential PET-MAD choosing the steps, 3 runs (112 atoms): 237 to 1,468 s each on 16 vCPUs (AMD EPYC, Intel Xeon).", "single points in r²SCAN+rVV10, then rev-vdW-DF2, then r²SCAN, then PBE0-D3(BJ), in VASP, 22 runs (2 to 112 atoms): 238 to 1,927 s each on 16 vCPUs (AMD EPYC, Intel Xeon).", "r²SCAN+rVV10 vibrations of the reacting atoms, by finite differences, in VASP, 24 runs (110 to 112 atoms): 516 to 1,890 s each on 16 vCPUs (AMD EPYC, Intel Xeon).", "r²SCAN+rVV10 single points with no spin, opposed spins and as a triplet, in VASP, 12 runs (112 atoms): 439 to 937 s each on 16 vCPUs (AMD EPYC, Intel Xeon).", "r²SCAN+rVV10 relaxation and vibrations of the free gas, in VASP (2 atoms): 341 s on 16 vCPUs (Intel Xeon)."]}